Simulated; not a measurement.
{"formula": "HI8", "space_group": "P-1", "property": "electric field gradients and quadrupole couplings", "method": {"name": "r²SCAN+rVV10", "program": "dft", "known_error": "In our tests on 74 crystals, 83 quadrupole couplings of various elements lay typically 10% from the measured ones, and within 25% four times in five, though small ones can be far off."}, "notes": ["The gradients are for atoms at rest. Vzz is the tensor's principal value of largest size. A coupling is the size of eQVzz/h, for the isotope's tabulated quadrupole moment Q (Stone, IAEA, INDC(NDS)-0833, 2021). A site's number counts its element's sites in the structure's order.", "Spin–orbit coupling is left out, which can move the gradients at and beside I. In our tests it moved some heavy elements' by next to nothing, and Bi's in Bi₂Se₃ by over half.", "Our tests had no ²H."], "caution": "Some of these results are doubtful; see the notes after them.", "structure": {"cell": {"a": 6.353, "b": 8.06, "c": 7.835, "alpha": 66.8, "beta": 74.33, "gamma": 73.72}, "sites": [["H", "1a", 0, 0, 0], ["I", "2i", 0.1353, 0.8633, 0.2206], ["I", "2i", 0.1923, 0.3739, 0.7133], ["I", "2i", 0.3349, 0.1448, 0.2643], ["I", "2i", 0.33, 0.6543, 0.7778]], "relaxed_in": "r²SCAN+rVV10", "starting_structure": "a calculated one from the Alexandria database"}, "values": {"sites": {"H": {"Vzz_1e21_V_per_m2": 0.41, "asymmetry": 0.21, "isotope": "2H", "quadrupole_coupling_size_MHz": 0.028, "highest_NQR_line_MHz": 0.023}, "I1": {"Vzz_1e21_V_per_m2": -68.2, "asymmetry": 0.94, "Vzz_axis": "at 88° to the line to its nearest atom, an H", "isotope": "127I", "quadrupole_coupling_size_MHz": 1134, "highest_NQR_line_MHz": 303}, "I2": {"Vzz_1e21_V_per_m2": 112, "asymmetry": 0.25, "Vzz_axis": "at 14° to its shortest bond (to I)", "isotope": "127I", "quadrupole_coupling_size_MHz": 1866, "highest_NQR_line_MHz": 553}, "I3": {"Vzz_1e21_V_per_m2": 113, "asymmetry": 0.22, "Vzz_axis": "towards a neighbouring I", "isotope": "127I", "quadrupole_coupling_size_MHz": 1877, "highest_NQR_line_MHz": 557}, "I4": {"Vzz_1e21_V_per_m2": 113, "asymmetry": 0.37, "Vzz_axis": "at 14° to its shortest bond (to I)", "isotope": "127I", "quadrupole_coupling_size_MHz": 1888, "highest_NQR_line_MHz": 552}}}, "ground_state": {"method": "r²SCAN+rVV10", "program": "dft", "energy_above_hull_meV_per_atom": 78, "magnetic_order": "none"}, "notes_on_the_results": {"notes": ["By Löwdin's projections, I2's p orbital along the axis of Vzz holds 1.20 electrons, and the two across it 1.93 each on average; I3's p orbital along the axis of Vzz holds 1.21 electrons, and the two across it 1.93 each on average; I4's p orbital along the axis of Vzz holds 1.17 electrons, and the two across it 1.90 each on average. These counts move charge from anions to cations, so they compare only between sites with like neighbours, and to about 0.03 electron. In our tests such counts followed large changes of a gradient, but not always those of about 10%.", "At H, a coarser mesh of k-points may change the gradient by up to a quarter, or by 0.04 × 10²¹ V/m² where it is small.", "Where the asymmetry is near 1, Vzz's sign and axis say little.", "The remaining notes are on the crystal's structure and ground state.", "In our runs, under 1% of the halogen-rich crystals that began from a measured structure were metals without moments. So the real crystal may distort, split its valences or take moments, and have a gap, though HSE06 seldom opened one in such a metal's own structure."]}, "run_times": {"this_property": ["r²SCAN+rVV10 single point with electric field gradients, 2 runs (9 atoms): 46 s (576 k-points) and 76 s (1,210 k-points) on 16 vCPUs (Intel Xeon).", "r²SCAN+rVV10 single point (9 atoms, 288 k-points): 72 s on 16 vCPUs (Intel Xeon).", "Together these used 52 vCPU-minutes."]}}